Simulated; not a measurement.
{"formula": "TiTaMnFe", "space_group": "F-43m", "property": "relaxed structure and formation energy", "method": {"name": "r²SCAN", "program": "dft", "known_error": "On alloys and other crystals with few anions or none in our tests, it missed measured formation enthalpies by 0.05 eV per atom and volumes by 1.5% on average. Its competing phases and elements may have used any of our builds. Put on one zero, their energies agreed within 0.13 meV per atom in nine of ten, but about one magnetic run in fifty ended in another state."}, "notes": ["A learned potential took the relaxation's first steps, and DFT finished it. No distortion of lower symmetry was looked for, except any that an order of spins or orbitals brings, so the crystal may be unstable against one.", "The values with spin–orbit coupling rest on a further run, with no atom moved. All the others leave it out.", "The hull is built from a list of measured and predicted phases of these elements, in the same method. Most of those were relaxed by a learned potential and then loosely by DFT, which in a few left the potential's cell as it was.", "In our tests the cohesive energies of 22 transition metals missed by 0.4 eV per atom on average, and a compound carries its elements' errors in proportion.", "The states at the Fermi level are averaged over about 0.1 eV.", "Our list of phases has no other structure of this formula, so none was compared.", "r²SCAN puts the magnetic metals Cr, Fe and Co too low in energy beside many of their compounds, so one that has been made can seem unstable, most of all where that element is among its competing phases. In our tests, the formation energies of CoSb, Co₂P, Zr₂Co, HfCo₂, FeGe, FeSi and Cr₃Si lay about 0.1 to 0.2 eV per atom above measured ones, but those of Pt's alloys with Cr or Fe (CrPt₃, FePt, FePt₃ and Fe₃Pt) lay about as far below."], "structure": {"cell": {"a": 5.989}, "sites": [["Ti", "4a", 0, 0, 0], ["Ta", "4b", 0.5, 0.5, 0.5], ["Mn", "4c", 0.25, 0.25, 0.25], ["Fe", "4d", 0.75, 0.75, 0.75]], "relaxed_in": "r²SCAN", "before_relaxation": {"source": "a calculated one from the Alexandria database", "space_group": "F-43m", "cell": {"a": 6.022}, "sites": [["Ti", "4a", 0, 0, 0], ["Ta", "4b", 0.5, 0.5, 0.5], ["Mn", "4c", 0.25, 0.25, 0.25], ["Fe", "4d", 0.75, 0.75, 0.75]]}}, "values": {"formation_energy_eV_per_atom": -0.158, "energy_above_hull_meV_per_atom": 21, "cohesive_energy_eV_per_atom": 5.29, "band_gap_eV": 0.0, "states_at_fermi_level_per_eV_per_atom": 0.23, "unenhanced_sommerfeld_coefficient_mJ_per_K2_per_mol_of_atoms": 0.55, "density_g_per_cm3": 10.5, "volume_Å3_per_atom": 13.42, "magnetic_order": "none", "formation_energy_with_spin_orbit_eV_per_atom": -0.165, "band_gap_with_spin_orbit_eV": 0.0, "states_at_fermi_level_with_spin_orbit_per_eV_per_atom": 0.2, "dimensions_of_bonding": 3, "is_polar": false, "nearest_neighbours_Å": {"Ta–Mn": 2.59, "Ti–Fe": 2.59, "Ti–Mn": 2.59}, "neighbours": {"Ti": "4 Mn at 2.59 Å, 4 Fe at 2.59 Å and 6 Ta at 2.99 Å", "Ta": "4 Mn at 2.59 Å, 4 Fe at 2.59 Å and 6 Ti at 2.99 Å", "Mn": "4 Ti at 2.59 Å, 4 Ta at 2.59 Å and 6 Fe at 2.99 Å", "Fe": "4 Ti at 2.59 Å, 4 Ta at 2.59 Å and 6 Mn at 2.99 Å"}, "lowest_mixture_of_other_formulas": [{"formula": "TiFe", "space_group": "Pm-3m", "share_of_atoms": 0.5, "formation_energy_eV_per_atom": -0.228, "structure_is_from": "the Materials Project"}, {"formula": "TaMn", "space_group": "Pm-3m", "share_of_atoms": 0.5, "formation_energy_eV_per_atom": -0.131, "structure_is_by_analogy": true}], "energy_above_that_mixture_meV_per_atom": 21}, "notes_on_the_results": {"notes": ["The formation energy is relative to ω-Ti (lower in r²SCAN than its usual form), bcc Ta, antiferromagnetic δ-Mn (lower in r²SCAN than its usual form) and ferromagnetic bcc Fe.", "No lower state came from starting with parallel or opposed spins.", "Its electrons could fill whole bands, but these overlap the next by at least 0.79 eV."]}, "run_times": {"relaxation_and_ground_state": ["The learned potential PET-OMat, first guess at the structure, which DFT may not use (4 atoms): 8 s on 4 vCPUs (AMD EPYC).", "r²SCAN single point, 20 runs: from 4 s (4 atoms, 9×9×9 k-mesh, light settings) to 55 s (16 atoms, 216 k-points, spin-polarised, light settings) on 4 vCPUs (AMD EPYC), summing to 6.7 min.", "r²SCAN relaxation, 2 runs (4 atoms, 4 steps): 9 s (9×9×9 k-mesh) and 17 s (16×16×16 k-mesh) on 4 vCPUs (AMD EPYC).", "r²SCAN relaxation, 2 runs (8 atoms, 338 k-points, spin-polarised, 7 steps): 16 s each on 16 vCPUs (AMD EPYC).", "r²SCAN single point (4 atoms, 8×8×8 k-mesh, spin-polarised, light settings): 11 s on 4 vCPUs (AMD EPYC).", "r²SCAN single point with band energies (4 atoms, 9×9×9 k-mesh, bands at 145 k-points): 9 s on 4 vCPUs (AMD EPYC).", "r²SCAN single point with density of states (4 atoms, 14×14×14 k-mesh): 8 s on 4 vCPUs (AMD EPYC).", "r²SCAN+SOC single point with density of states (4 atoms, 14×14×14 k-mesh): 11 s on 16 vCPUs (AMD EPYC).", "Together these used 42 vCPU-minutes."]}}